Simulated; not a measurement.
{"formula": "Li3TlTiS4", "space_group": "P-43m", "property": "relaxed structure and formation energy", "method": {"name": "r²SCAN+rVV10", "program": "our DFT code"}, "notes": ["A learned potential took the relaxation's first steps, and DFT finished it. No distortion of lower symmetry was looked for, except any that an order of spins or orbitals brings, so the crystal may be unstable against one.", "The values with spin–orbit coupling rest on a further run, with no atom moved. All the others leave it out. In our tests on six compounds, our DFT code and VASP differed by 0.01 eV per atom on average in the coupling's effect on the formation energy.", "The hull is built from a list of measured and predicted phases of these elements, in the same method. Most of those were relaxed by a learned potential and then loosely by DFT, which in a few left the potential's cell as it was.", "In our tests the cohesive energies of 22 transition metals missed by 0.4 eV per atom on average, and a compound carries its elements' errors in proportion.", "Without spin–orbit coupling, which lowers free atoms of Tl, Pb, Bi and Po, the cohesive energy is too high.", "Our list of phases has no other structure of this formula, so none was compared.", "The gap in r²SCAN+rVV10 is typically 20 to 30% too narrow, by our tests.", "With spin–orbit coupling a gap in r²SCAN+rVV10 is usually too narrow, so it needn't be nearer the real one than the gap without."], "structure": {"cell": {"a": 6.075}, "sites": [["Li", "3c", 0, 0.5, 0.5], ["Tl", "1a", 0, 0, 0], ["Ti", "1b", 0.5, 0.5, 0.5], ["S", "4e", 0.2869, 0.2869, 0.2869]], "relaxed_in": "r²SCAN+rVV10", "before_relaxation": {"source": "a calculated one, made by putting other elements into a structure from the Materials Project or the Crystallography Open Database and relaxing it with the learned potential PET-OMat", "space_group": "P-43m", "cell": {"a": 6.137}, "sites": [["Li", "3c", 0, 0.5, 0.5], ["Tl", "1a", 0, 0, 0], ["Ti", "1b", 0.5, 0.5, 0.5], ["S", "4e", 0.288, 0.288, 0.288]]}}, "values": {"formation_energy_eV_per_atom": -1.293, "energy_above_hull_meV_per_atom": 75, "cohesive_energy_eV_per_atom": 4.01, "band_gap_eV": 2.91, "gap_is_direct": true, "least_direct_gap_eV": 2.91, "density_g_per_cm3": 2.97, "volume_Å3_per_atom": 24.91, "magnetic_order": "none", "formation_energy_with_spin_orbit_eV_per_atom": -1.276, "band_gap_with_spin_orbit_eV": 2.79, "least_direct_gap_with_spin_orbit_eV": 2.79, "dimensions_of_bonding": 3, "is_polar": false, "nearest_neighbours_Å": {"Ti–S": 2.24, "Li–S": 2.53, "Tl–S": 3.02}, "neighbours": {"Li": "4 S at 2.53 Å [LiS₄ tetrahedron, angles 93 to 118°]", "Tl": "4 S at 3.02 Å [TlS₄ tetrahedron]", "Ti": "4 S at 2.24 Å [TiS₄ tetrahedron]", "S": "1 Ti at 2.24 Å, 3 Li at 2.53 Å and 1 Tl at 3.02 Å"}, "shortest_distances_of_other_pairs_Å": {"Li–Ti": 3.04}, "lowest_mixture_of_other_formulas": [{"formula": "Li2TiS3", "space_group": "C2/m", "share_of_atoms": 0.5, "formation_energy_eV_per_atom": -1.566, "structure_is_from": "Alexandria"}, {"formula": "Li2S", "space_group": "Fm-3m", "share_of_atoms": 0.25, "formation_energy_eV_per_atom": -1.511, "structure_is_from": "the Materials Project"}, {"formula": "Tl4TiS4", "space_group": "P2_1/c", "share_of_atoms": 0.25, "formation_energy_eV_per_atom": -0.832, "structure_is_from": "the Materials Project"}], "energy_above_that_mixture_meV_per_atom": 75}, "notes_on_the_results": {"notes": ["Through its 4 S, Li shares edges with 2 Ti, and corners with 8 Li (Li–S–Li 116°) and 4 Tl. Through its 4 S, Tl shares corners with 12 Li and 4 Ti. Through its 4 S, Ti shares edges with 6 Li, and corners with 4 Tl.", "The formation energy is relative to bcc Li, hcp Tl, ω-Ti (lower in r²SCAN+rVV10 than its usual form) and orthorhombic S₈.", "No moments survive from a start with parallel spins.", "The band gap is direct, at X."], "on_the_method": {"known_error": "On compounds with a large volume per atom in our tests, it missed measured formation enthalpies by 0.06 eV per atom and volumes by 1.7% on average. Its competing phases and elements may have used any of our builds. Put on one zero, their energies agreed within 0.13 meV per atom in nine of ten, but about one magnetic run in fifty ended in another state."}}, "run_times": {"relaxation_and_ground_state": ["The learned potential PET-MAD, first guess at the structure, which DFT may not use (9 atoms): 8 s on 4 vCPUs (AMD EPYC).", "Our DFT code, r²SCAN+rVV10 single point, 2 runs (9 atoms): 6 s (32 k-points) and 11 s (54 k-points, spin-polarised) on 4 vCPUs (AMD EPYC).", "Our DFT code, r²SCAN+rVV10 relaxation (9 atoms, 54 k-points, 5 steps): 12 s on 4 vCPUs (AMD EPYC).", "Our DFT code, r²SCAN+rVV10 relaxation (9 atoms, 256 k-points, 2 steps): 6 s on 16 vCPUs (AMD EPYC).", "Our DFT code, r²SCAN+rVV10 single point with band energies, 2 runs (9 atoms, 54 k-points): 7 s (bands at 19 k-points) and 7 s (bands at 8 k-points) on 4 vCPUs (AMD EPYC).", "Our DFT code, r²SCAN+rVV10+SOC single point with band energies (9 atoms, 32 k-points, bands at 8 k-points): 13 s on 4 vCPUs (AMD EPYC).", "Our DFT code, r²SCAN+rVV10+SOC single point with band energies (9 atoms, 32 k-points, with a search for the band edges over many further k-points): 16 s on 4 vCPUs (Intel Xeon).", "Together these used 6.9 vCPU-minutes."]}}